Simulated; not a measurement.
{"title": "Selective deposition: binding and first reactions of Ru(tmm)(CO)₃ [tricarbonyl(trimethylenemethane)ruthenium] on bare Co(0001)", "notation": "A star marks what is bound to the surface. tmm is trimethylenemethane and CO is carbonyl.", "series": [{"series": "Selective deposition: Ru(tmm)(CO)₃ [tricarbonyl(trimethylenemethane)ruthenium] on each surface", "what_changes": "the surface"}, {"series": "Selective deposition: each precursor on bare Co(0001)", "what_changes": "the precursor"}], "method": {"slab": "The slab was cut from the bulk crystal, with 4 atomic layers. The lowest 2 are held at the bulk's places. For this record DFT relaxed all but the 32 held atoms of the slab's 64 (Co₆₄), in a periodic cell of 9.85 by 9.85 Å at 120° (0.84 nm²) that is 27.5 Å high.", "dft": "Plane-wave PAW DFT in our DFT code, with a cutoff of 540 eV (around which the plane waves fade out), a 3×3 mesh of k-points shifted from Γ by 0.5 and 0.5 of a step, Gaussian smearing of 0.2 eV and a dipole correction. Each gas is one molecule in a box, at the same cutoff. Structures were converged on r²SCAN+rVV10's own forces, to 0.03 eV/Å unless a doubt says otherwise, by our optimiser, in which a learned potential only chooses the next point. Each energy is then a single point with a search for lower electronic states, magnetic ones included. That search keeps the slab's magnetic order.", "search_for_poses": "Poses of the whole molecule were proposed by the learned potential PET-MAD-S 1.6.0, the learned potential PET-OMat-S 1.0.0 and another learned potential, from 320 starts and by brief heating. DFT relaxed 7 of the lowest. The bound state is the lowest that stayed whole, of those and of the reactions' own starts, and a lower one may exist.", "search_for_reactions": "The sorts of reaction were chosen by rule, from the molecule's groups and the face's sites. Each was searched with the potential PET-MAD (PET-MAD-S 1.6, learned from r²SCAN without spin), with D3(BJ) added, from many docked starts at a few sites of each kind and from the lowest poses, by climbing from half-made bonds and by driving them. DFT followed the likeliest paths of the likeliest sorts, going by their tops and by how firmly their products are held. A product is its own path's, and a lower one may lie at another site. A saddle has a negative curvature in DFT, and was followed down on both sides. No barrier was searched for between the gas, the bound state and a path's own start. A lower path, or another reaction altogether, may exist.", "warnings": "The optimiser's points go through the program's interface for dynamics, which can warn of a trajectory's energy whenever the search jumps to an unrelated structure. A real change of electronic state at a given structure shows against its single point, and is then listed as a doubt.", "states": "All of these are r²SCAN+rVV10's, unless a key names another method. An atom's number is its place in the cell, and a bonded neighbour is any atom within about 1.3 times the sum of the covalent radii, which at a saddle can be a mere contact. Energies count from the surface before the step, with any arriving gas far away. An imaginary wavenumber is from DFT's curvature along a direction that the optimiser's model gave, so its size is a lower limit. Atoms' moments are Hirshfeld's. Where a molecule has no bound empty level, its LUMO is a state of its box. A d band's centre is taken from 10 eV below the Fermi level to 5 eV above. The dipole is the whole cell's, and is positive where its positive end is on top. Lists of vibrations hold the other atoms still, and so can give a smaller imaginary one. Positions are those of the molecule and the atoms that hold it, with the vacuum along +z."}, "known_errors": ["This method's transition states missed our check against measurements: r²SCAN+rVV10 put 18 of 19, mostly of small molecules on silicon and metals, lower against the gas than experiments do, and was off by 0.38 eV on average (76% of their mean size, or 3.7 decades in a rate at 250 °C), and rev-vdW-DF2 by 0.30 eV (59%). A second check judged r²SCAN+rVV10's mean errors by pass marks that we fixed beforehand. Its measurements are mostly of small molecules, and its desorptions mostly of weakly bound ones, near 200 K. The 55 free-energy barriers to desorption from metals were 22% off, mostly too high, which passes, but is no better than guessing one value for all (rev-vdW-DF2 was 30% off, mostly too low, and misses). Without Au and Ag r²SCAN+rVV10's error is 32%, which would miss. The 31 on bare oxides and graphite were 18% off, which passes (rev-vdW-DF2 was 29% off, and misses). The 20 prefactors of desorption were 1.5 decades off, mostly too high, which only just passes, but is no better than guessing one value for all. The 16 free-energy barriers to a first reaction on metals were 26% off, mostly too low, which misses (rev-vdW-DF2 was 26% off, mostly too low, and misses). The 14 free-energy barriers to a layer's decomposition on metals were 51% off, mostly too high, which misses, and is no better than guessing one value for all (rev-vdW-DF2 was 50% off, and misses). The worst was four times too high, in a perfect layer that left its fragments no free site, and 3 more layers gave no value. The 10 chances that a precursor reacts at a collision were 4.2 decades off, too high in 8, which misses, and is no better than guessing one value for all (rev-vdW-DF2 was 4.0 decades off, too high in 8, and misses). About half of those references are our estimates from the dose that saturates a face, whereas the calculation is for its best site. The 12 chances that H₂ or CH₄ reacts at a collision with a metal were 1.6 decades off, too high in 12, which passes (rev-vdW-DF2 was 1.0 decades off, too high in 10, and passes). The 43 full layers' densities were 27% off, which misses. On metals the outcome was right for 42 of 43 molecules that react on heating, and 18 of 27 that leave whole, which misses. Another 5 of its slowest cases hadn't ended. No rate was checked for a precursor of Mo, Ru or Hf, on a native oxide, or for any precursor on a layer.", "In r²SCAN+rVV10, 39 bound states moved by 0.02 eV on average (1% of the binding), and by 0.2 eV at most. The tops of 34 fastest reactions moved by 0.11 eV (11% of the barrier): four were lower by 0.1 to 0.5 eV, and three were higher, the worst by 0.8 and 1.2 eV. Once a slower reaction's top fell by 0.5 eV, which made it the fastest. Both searches share their potentials and their rules for sites, so they can miss the same path.", "Four cases with cobalt's spin, three of them on its oxide, were repeated in VASP as r²SCAN+rVV10 single points. Of their 14 energies, 12 agree within 0.03 eV (by 1% of their mean size, on average). The other two are 0.4 and 1.1 eV higher in VASP (32% and 24%), which kept another spin in the first, and probably another electronic state in the second. Two repeats on the metal didn't finish.", "Outside the rates, energies are electronic ones, extrapolated to no smearing, with no zero-point, thermal or entropy terms and no spin–orbit coupling. They hold for this slab and coverage, and the slab's size wasn't varied for this case.", "The face is one ideal slab, without steps, defects or impurities other than any that its description names, and it carries one such molecule in each cell.", "These are calculated steps on ideal slabs, and no forecast of whether or where a film grows, even where the methods agree. A rule that we built on such steps called 22 of 50 published cases of selective deposition rightly (44%), where always saying “no selectivity” gets 25."], "doubts": ["Some of these results are doubtful; see the notes after them."], "binding": {"value": {"quantity": "adsorption energy, which is negative where it binds. With its sign turned it's the barrier to desorption, if none lies in the way of adsorption", "eV": {"r²SCAN+rVV10": -3.01, "optB88-vdW": -2.54, "rev-vdW-DF2": -2.67, "RPBE": -0.24}}, "relaxed_poses_above_the_lowest_in_r²SCAN+rVV10_eV": "0.00 (it reacted), 0.20, 0.56, 0.71, 0.71, 2.40, 2.41. These are the relaxations' own energies, before any search for a lower magnetic state.", "held_by": "7 bonds between its C and the face's Co and 4 bonds between its Ru and the face's Co", "shortest_distances_Å": {"its C to the face's Co": 1.92, "its Ru to the face's Co": 2.51}, "its_most_stretched_bond": "Ru–C, by 59%", "states": {"the surface alone": {"bonded_neighbours_Å": {"Co63": "9 Co at 2.39 to 2.46", "Co64": "9 Co at 2.39 to 2.46"}, "bader_charges_e": {"Co63": -0.02, "Co64": -0.02}, "moments_muB": {"cell": 114.57, "Co63": 1.8, "Co64": 1.8}, "work_function_eV": 5.11, "d_band_centres_from_the_fermi_level_eV": {"Co63": -1.72, "Co64": -1.72}, "cell's_moment_by_method_muB": {"r²SCAN+rVV10": 114.6, "rev-vdW-DF2": 106.6, "optB88-vdW": 106.2, "RPBE": 107.5}, "dipole_e_Å": 0.02}, "the free molecule": {"bonded_neighbours_Å": {"Ru65": "C78 1.91, C76 1.91, C80 1.91, C67 2.08, C66 2.24, C69 2.24, C68 2.24", "C76": "O77 1.14, Ru65 1.91"}, "bader_charges_e": {"Ru65": 0.9, "C76": 1.01}, "homo_lumo_gap_eV": {"r²SCAN+rVV10": 5.03}}, "the bound molecule": {"bonded_neighbours_Å": {"Co63": "9 Co at 2.36 to 2.54, Ru65 2.51", "Co64": "C76 1.92, 9 Co at 2.36 to 2.54, Ru65 2.51", "Ru65": "C78 1.87, C80 1.92, C76 2.04, C69 2.16, Co63 2.51, Co64 2.51, Co59 2.84, Co52 2.94", "C76": "O77 1.20, Co64 1.92, Ru65 2.04"}, "bader_charges_e": {"Co63": 0.0, "Co64": 0.01, "Ru65": 0.58, "C76": 0.62, "sum over the atoms from the gas": -1.24}, "moments_muB": {"cell": 114.68, "Co63": 1.8, "Co64": 1.45, "Ru65": 0.02, "C76": -0.06}, "work_function_eV": 4.74, "dipole_e_Å": 0.19}}, "vibrations": {"method": "r²SCAN+rVV10, harmonic, with imaginary wavenumbers written as negative", "moving_atoms": "C7H6O3Ru", "zero_point_energy_less_the_reactants_eV": -0.13, "wavenumbers_per_cm": [3155, 3080, 3036, 3012, 2631, 2610, 2027, 1950, 1638, 1479, 1410, 1363, 1284, 1272, 1100, 1064, 1059, 1035, 981, 975, 836, 793, 735, 700, 587, 552, 542, 522, 505, 489, 485, 462, 443, 431, 424, 381, 339, 315, 276, 221, 211, 199, 165, 143, 97, 93, 83, 77, 64, 47, 43]}, "positions_Å": "Co49 -3.65 9.24 11.99; Co52 -2.49 7.09 12.32; Co53 -1.25 9.29 12.03; Co56 0.02 7.08 12.05; Co63 -3.72 4.92 11.94; Co64 -4.98 7.13 11.97; Ru65 -4.50 5.91 14.11; C66 -2.30 8.68 13.79; C67 -2.20 7.34 14.37; C68 -1.09 6.54 13.85; C69 -3.09 6.90 15.42; H70 -1.31 9.23 13.90; H71 -3.08 9.30 14.25; H72 -0.11 7.10 13.93; H73 -0.98 5.56 14.33; H74 -2.65 6.17 16.10; H75 -3.59 7.71 15.95; C76 -5.39 7.71 13.75; O77 -5.89 8.70 14.23; C78 -5.83 5.51 15.36; O79 -6.68 5.25 16.09; C80 -3.58 4.26 14.47; O81 -3.06 3.35 14.96"}, "reactions": [{"sort": "scission of one of its C–H bonds", "equation": "Ru(tmm)(CO)₃ → C₇H₅O₃Ru* + H*, by C–H scission", "reacting_bonds": {"where_the_path's_search_began": "at a C bonded to one C, two H and one Ru, with the molecule's H brought to a Co atom bonded to nine Co, and its C to a Co atom bonded to nine Co", "bonds_to_break": ["C68–H72"], "pairs_that_the_search_drew_together": ["H72–Co56", "C68–Co52"]}, "outcome": "One saddle was found on the path.", "values": [{"quantity": "barrier, from the bound molecule to the highest saddle", "eV": {"r²SCAN+rVV10": 0.63, "optB88-vdW": 0.58, "rev-vdW-DF2": 0.49, "RPBE": 0.74}, "agreement": "The slab's 3 methods with dispersion span 0.14 eV, or 22% of r²SCAN+rVV10's value."}, {"quantity": "energy of the highest saddle, from the reactants apart", "eV": {"r²SCAN+rVV10": -2.39, "optB88-vdW": -1.97, "rev-vdW-DF2": -2.19, "RPBE": 0.5}}, {"quantity": "reaction energy with all the products on the surface, from the reactants apart", "eV": {"r²SCAN+rVV10": -2.9, "optB88-vdW": -2.41, "rev-vdW-DF2": -2.62, "RPBE": 0.08}}], "states": [{"state": "the path's start", "is": "a minimum", "energy_eV": -3.01, "lengths_Å": {"C68–H72": 1.13, "H72–Co56": 1.88, "C68–Co52": 2.16}, "bonded_neighbours_Å": {"Co52": "C67 2.09, C68 2.16, C66 2.16, 9 Co at 2.45 to 2.61, Ru65 2.94", "Co56": "C68 2.16, 9 Co at 2.40 to 2.55", "C68": "H73 1.10, H72 1.13, C67 1.46, Co56 2.16, Co52 2.16, Co51 2.36", "H72": "C68 1.13"}, "bader_charges_e": {"Co52": 0.21, "Co56": 0.08, "C68": -0.34, "H72": 0.01, "sum over the atoms from the gas": -1.44}, "moments_muB": {"cell": 114.64, "Co52": 1.57, "Co56": 1.71, "C68": 0.02, "H72": 0.0}, "work_function_eV": 4.79, "dipole_e_Å": 0.17, "other_bonds_since_the_reactants": "Co49–C66, Co51–C68, Co52–Ru65, Co52–C66, Co52–C67, Co53–C66, Co56–C68, Co59–Ru65 and 4 more formed, and Ru65–C66, Ru65–C67 and Ru65–C68 parted"}, {"state": "the saddle", "is": "a saddle", "energy_eV": -2.39, "lengths_Å": {"C68–H72": 1.73, "H72–Co56": 1.52, "C68–Co52": 2.09}, "imaginary_wavenumber_per_cm": 869, "bonded_neighbours_Å": {"Co52": "C68 2.09, C67 2.11, C66 2.19, 9 Co at 2.44 to 2.56, Ru65 2.92", "Co56": "H72 1.52, C68 1.92, 9 Co at 2.39 to 2.57", "C68": "H73 1.11, C67 1.44, Co56 1.92, Co52 2.09, Co51 2.20", "H72": "Co56 1.52"}, "bader_charges_e": {"Co52": 0.21, "Co56": 0.05, "C68": -0.41, "H72": -0.09, "sum over the atoms from the gas": -1.56}, "moments_muB": {"cell": 114.21, "Co52": 1.55, "Co56": 1.19, "C68": -0.01, "H72": -0.02}, "work_function_eV": 4.87, "dipole_e_Å": 0.13, "other_bonds_since_the_reactants": "Co51–C68, Co52–Ru65, Co52–C66, Co52–C67, Co53–C66, Co59–Ru65, Co63–Ru65, Co63–C80 and 2 more formed, and Ru65–C66, Ru65–C67 and Ru65–C68 parted"}, {"state": "the path's end", "is": "a minimum", "energy_eV": -2.9, "lengths_Å": {"C68–H72": 2.8, "H72–Co56": 1.69, "C68–Co52": 2.05}, "bonded_neighbours_Å": {"Co52": "C68 2.05, C67 2.13, C66 2.19, 9 Co at 2.44 to 2.54, Ru65 2.94", "Co56": "H72 1.69, C68 1.95, 9 Co at 2.42 to 2.56", "C68": "H73 1.11, C67 1.43, Co56 1.95, Co52 2.05, Co51 2.10", "H72": "Co56 1.69, Co60 1.77, Co57 1.78"}, "bader_charges_e": {"Co52": 0.21, "Co56": 0.21, "C68": -0.48, "H72": -0.34, "sum over the atoms from the gas": -1.85}, "moments_muB": {"cell": 114.24, "Co52": 1.52, "Co56": 1.44, "C68": -0.03, "H72": 0.0}, "work_function_eV": 4.9, "dipole_e_Å": 0.12, "other_bonds_since_the_reactants": "Co51–C68, Co52–Ru65, Co52–C66, Co52–C67, Co53–C66, Co56–C68, Co57–H72, Co59–Ru65 and 5 more formed, and Ru65–C66, Ru65–C67 and Ru65–C68 parted"}], "vibrations_at_its_top": {"method": "r²SCAN+rVV10, harmonic, with imaginary wavenumbers written as negative", "moving_atoms": "C7H6O3Ru", "zero_point_energy_less_the_reactants_eV": -0.29, "wavenumbers_per_cm": [3152, 3077, 3030, 2919, 2614, 2027, 1804, 1714, 1658, 1474, 1395, 1307, 1279, 1129, 1080, 1054, 1029, 987, 870, 861, 777, 729, 612, 595, 540, 531, 513, 505, 472, 457, 444, 421, 417, 379, 349, 341, 328, 298, 249, 227, 176, 156, 143, 123, 97, 96, 94, 80, 51, 50, -865]}, "positions_Å": {"the saddle": "Co51 -1.23 5.01 11.97; Co52 -2.47 7.12 12.22; Co53 -1.25 9.30 12.01; Co56 0.04 7.08 12.12; Co63 -3.72 4.92 11.95; Co64 -5.00 7.12 11.97; Ru65 -4.40 5.96 14.08; C66 -2.22 8.64 13.77; C67 -2.03 7.27 14.28; C68 -1.03 6.49 13.60; C69 -2.85 6.74 15.36; H70 -1.25 9.22 13.86; H71 -3.00 9.19 14.29; H72 0.52 7.26 13.55; H73 -0.82 5.53 14.11; H74 -2.39 5.93 15.91; H75 -3.26 7.50 16.02; C76 -5.35 7.70 13.90; O77 -5.88 8.69 14.29; C78 -5.47 5.35 15.48; O79 -6.15 4.95 16.32; C80 -3.41 4.26 13.87; O81 -2.83 3.29 14.27", "the path's end": "Co51 -1.22 5.01 11.99; Co52 -2.49 7.12 12.19; Co53 -1.26 9.29 12.02; Co56 0.03 7.07 12.14; Co57 1.21 9.23 11.98; Co60 2.44 7.08 12.00; Co63 -3.72 4.91 11.95; Co64 -5.00 7.13 11.96; Ru65 -4.43 5.97 14.07; C66 -2.23 8.60 13.78; C67 -2.07 7.22 14.28; C68 -1.14 6.41 13.56; C69 -2.89 6.72 15.38; H70 -1.26 9.17 13.89; H71 -3.02 9.16 14.29; H72 1.23 7.81 13.06; H73 -1.00 5.41 14.03; H74 -2.44 5.89 15.92; H75 -3.28 7.49 16.04; C76 -5.34 7.72 13.90; O77 -5.85 8.72 14.30; C78 -5.54 5.37 15.44; O79 -6.27 4.99 16.25; C80 -3.47 4.23 13.88; O81 -2.92 3.25 14.28"}}, {"sort": "scission of its Ru–CO bond", "equation": "Ru(tmm)(CO)₃ → Ru(tmm)(CO)₂* + CO*", "reacting_bonds": {"where_the_path's_search_began": "over one Co atom", "bonds_to_break": ["Ru65–C80"], "pairs_that_the_search_drew_together": ["Ru65–Co63", "C80–Co63"]}, "outcome": "One saddle was found on the path.", "values": [{"quantity": "barrier, from the bound molecule to the highest saddle", "eV": {"r²SCAN+rVV10": 0.34, "optB88-vdW": 0.32, "rev-vdW-DF2": 0.27, "RPBE": 0.39}, "agreement": "The slab's 3 methods with dispersion span 0.07 eV, or 21% of r²SCAN+rVV10's value."}, {"quantity": "energy of the highest saddle, from the reactants apart", "eV": {"r²SCAN+rVV10": -2.68, "optB88-vdW": -2.22, "rev-vdW-DF2": -2.4, "RPBE": 0.15}}, {"quantity": "reaction energy with all the products on the surface, from the reactants apart", "eV": {"r²SCAN+rVV10": -3.2, "optB88-vdW": -2.8, "rev-vdW-DF2": -3.0, "RPBE": -0.33}}], "states": [{"state": "the saddle", "is": "a saddle", "energy_eV": -2.68, "lengths_Å": {"Ru65–C80": 2.5, "Ru65–Co63": 2.51, "C80–Co63": 1.81}, "imaginary_wavenumber_per_cm": 218, "bonded_neighbours_Å": {"Co63": "C80 1.81, 9 Co at 2.42 to 2.57, Ru65 2.51", "Ru65": "C78 1.87, C76 1.87, C69 2.13, C80 2.50, Co64 2.43, Co63 2.51, Co59 2.84, Co52 2.92", "C80": "O81 1.18, Co63 1.81, Co62 2.22, Ru65 2.50"}, "bader_charges_e": {"Co63": 0.07, "Ru65": 0.55, "C80": 0.63, "sum over the atoms from the gas": -1.5}, "moments_muB": {"cell": 114.75, "Co63": 1.37, "Ru65": 0.19, "C80": -0.06}, "work_function_eV": 4.83, "dipole_e_Å": 0.15, "other_bonds_since_the_reactants": "Co49–C66, Co51–C68, Co52–Ru65, Co52–C66, Co52–C67, Co52–C68, Co53–C66, Co56–C68 and 5 more formed, and Ru65–C66, Ru65–C67 and Ru65–C68 parted"}, {"state": "the path's end", "is": "a minimum", "energy_eV": -3.2, "lengths_Å": {"Ru65–C80": 2.58, "Ru65–Co63": 2.52, "C80–Co63": 1.91}, "bonded_neighbours_Å": {"Co63": "C80 1.91, 9 Co at 2.37 to 2.52, Ru65 2.52", "Ru65": "C78 1.87, C76 1.90, C69 2.13, O81 2.27, Co64 2.50, Co63 2.52, Co59 2.89, Co52 2.90", "C80": "O81 1.22, Co62 1.84, Co63 1.91"}, "bader_charges_e": {"Co63": 0.03, "Ru65": 0.66, "C80": 0.48, "sum over the atoms from the gas": -1.49}, "moments_muB": {"cell": 113.91, "Co63": 1.44, "Ru65": 0.05, "C80": -0.11}, "work_function_eV": 4.76, "dipole_e_Å": 0.18, "other_bonds_since_the_reactants": "Co49–C66, Co52–Ru65, Co52–C66, Co52–C67, Co52–C68, Co53–C66, Co56–C68, Co59–Ru65 and 4 more formed, and Ru65–C66, Ru65–C67 and Ru65–C68 parted"}]}], "other_sorts_that_were_searched": [{"sort": "scission of its Ru–tmm bond", "equation": "Ru(tmm)(CO)₃ → Ru(CO)₃* + tmm*", "outcome": "Its path starts from a molecule that has already opened or lost a ligand, so it gives no barrier for the whole molecule."}], "rates": {"about": "Rates are by transition-state theory, from each named method's energies on r²SCAN+rVV10's structures, with a value for each temperature. The spread is the range of the methods' logarithms. rev-vdW-DF2 and optB88-vdW are close kin, so their agreement shows little. Gases are ideal, with their translation, rigid rotation, symmetry number and spin. Calculated vibrations are r²SCAN+rVV10's harmonic ones, of the whole molecule and of the surface's light atoms that it engages. A small imaginary one counts as real, and any under 50 cm⁻¹ is raised to that. Estimated vibrations come from a rule of ours, which turns a gas's rigid motions into soft vibrations and is fitted to calculated ones, so their prefactors are only typical ones. On 919 calculated states, most of them outside that fit, it misses the free energy's thermal part by 12% on average (about 13-fold in a rate at 280 °C), and by far more with bulky ligands, so it's shifted to match a like calculated state where there is one. Every site is taken to cover 0.2 nm², to match the calculated one, to ignore its neighbours and to trap each molecule that strikes it while it's empty. Desorption follows from that by detailed balance. “At once” marks a constant over kT/h, about 10¹³ s⁻¹, where this theory fails and no spread is given. A reaction's rate is how fast an unreacted site is converted for good, if that were its only reaction. A product can fall back until its by-product leaves, or until a further step uses it up, which is assumed to take a second. Only the time that a site spends unreacted is counted, so a rate can exceed that step's. An H atom that splits off an arriving molecule on a metal is assumed not to return. The rate includes the wait for a molecule, so it can't exceed the collisions, and methods that all reach that limit may still differ on the barrier. Tunnelling, other conformers and a weakly bound molecule's free gliding are left out, so the spread isn't the whole error. These are single steps on an ideal face, and not rates of growth.", "celsius": [150, 250, 350, 450], "gas_pressure_Pa": 10, "log10_collisions_with_a_site_per_second": [4.2, 4.2, 4.1, 4.1], "the_whole_molecule": {"vibrations": "calculated", "entropy_of_adsorption_J_per_mol_K_at_250_C_and_1_bar": -204, "desorption": {"log10_prefactor_per_second_at_250_C": 18.6, "arrhenius_activation_energy_eV_at_250_C": {"r²SCAN+rVV10": 3.06, "rev-vdW-DF2": 2.72, "optB88-vdW": 2.58}, "log10_rate_constant_per_second": {"r²SCAN+rVV10": [-17.8, -10.9, -6.1, -2.8], "rev-vdW-DF2": [-13.8, -7.6, -3.4, -0.4], "optB88-vdW": [-12.2, -6.3, -2.3, 0.5], "spread": [5.6, 4.6, 3.8, 3.3]}}, "log10_share_of_sites_taken_if_it_did_not_react": {"r²SCAN+rVV10": [0.0, 0.0, 0.0, 0.0], "rev-vdW-DF2": [0.0, 0.0, 0.0, 0.0], "optB88-vdW": [0.0, 0.0, 0.0, 0.0], "spread": [0.0, 0.0, 0.0, 0.0]}}, "reactions": [{"equation": "Ru(tmm)(CO)₃ → C₇H₅O₃Ru* + H*, by C–H scission", "note": "By r²SCAN+rVV10 at 150 °C its H could return within a second, so its rate holds only if that H is carried off.", "vibrations": "calculated and estimated", "over_its_transition_state_from_the_bound_molecule": {"log10_prefactor_per_second_at_250_C": 13.3, "arrhenius_activation_energy_eV_at_250_C": {"r²SCAN+rVV10": 0.5, "rev-vdW-DF2": 0.37, "optB88-vdW": 0.45}, "log10_rate_constant_per_second": {"r²SCAN+rVV10": [7.3, 8.4, 9.2, 9.8], "rev-vdW-DF2": [8.9, 9.7, 10.3, 10.7], "optB88-vdW": [7.9, 8.9, 9.6, 10.1], "spread": [1.6, 1.3, 1.1, 0.9]}}, "log10_reverse_rate_constant_per_second": {"r²SCAN+rVV10": [8.5, 9.6, 10.3, 10.8], "rev-vdW-DF2": [9.4, 10.3, 10.9, 11.3], "optB88-vdW": [9.4, 10.3, 10.9, 11.3], "spread": [0.9, 0.7, 0.6, 0.5]}, "log10_chance_that_a_colliding_molecule_reacts_before_it_leaves": {"r²SCAN+rVV10": [0.0, 0.0, 0.0, 0.0], "rev-vdW-DF2": [0.0, 0.0, 0.0, 0.0], "optB88-vdW": [0.0, 0.0, 0.0, 0.0], "spread": [0.0, 0.0, 0.0, 0.0]}, "log10_rate_per_site_per_second_if_it_were_the_only_reaction": {"r²SCAN+rVV10": [4.2, 4.2, 4.1, 4.1], "rev-vdW-DF2": [4.2, 4.2, 4.1, 4.1], "optB88-vdW": [4.2, 4.2, 4.1, 4.1], "spread": [0.0, 0.0, 0.0, 0.0]}}, {"equation": "Ru(tmm)(CO)₃ → Ru(tmm)(CO)₂* + CO*", "note": "By r²SCAN+rVV10 at 150 °C its product mostly falls back, so its rate rests on the assumed further step, and would be higher if that is quicker, as when its parts move apart on the metal or one of them desorbs.", "vibrations": "calculated", "over_its_transition_state_from_the_bound_molecule": {"log10_prefactor_per_second_at_250_C": 13.5, "log10_rate_constant_per_second": {"r²SCAN+rVV10": [9.9, 10.5, 11.0, 11.4], "rev-vdW-DF2": [10.7, 11.2, 11.6, 11.8], "optB88-vdW": [10.1, 10.7, 11.2, 11.5], "spread": [0.8, 0.7, 0.6, 0.4]}}, "log10_rate_per_site_per_second_if_it_were_the_only_reaction": {"r²SCAN+rVV10": [1.8, 1.3, 1.0, 0.7], "rev-vdW-DF2": [3.4, 2.7, 2.1, 1.7], "optB88-vdW": [2.7, 2.0, 1.6, 1.3], "spread": [1.6, 1.4, 1.1, 1.0]}}]}, "notes_on_the_results": {"doubts": ["The bound molecule has a bond far longer than in the gas (Ru–C, by 59%), so it's only loosely called whole. Its binding, and the barriers that count from it, are those of a molecule that has already opened or partly come apart."]}, "run_times": ["placing of the adsorbate's starts, by geometry alone: 3 s on 4 vCPUs (AMD EPYC).", "relaxations with a learned potential, and not DFT, 2 runs (81 atoms): 2 to 37 s each on one shared H100.", "anneals by molecular dynamics, and relaxations with a learned potential, and not DFT, 4 runs (81 atoms): 31 to 74 s each on one shared H100.", "search for poses with the learned potential PET-MAD-S 1.6.0 and D3 (81 atoms): 760 s on 16 vCPUs (Intel Xeon).", "search for poses with the learned potential PET-OMat-S 1.0.0 and D3 (81 atoms): 750 s on 16 vCPUs (AMD EPYC).", "r²SCAN+rVV10 relaxation in our DFT code, with the learned potential PET-OMat choosing the steps (64 atoms): 380 s on 16 vCPUs (AMD EPYC).", "r²SCAN+rVV10 single point in our DFT code, with a search for lower electronic states, 14 runs (64 to 81 atoms): 351 to 777 s each on 16 vCPUs (AMD EPYC, Intel Xeon).", "r²SCAN+rVV10 relaxation of a molecule in our DFT code, with the learned potential PET-MAD choosing the steps (17 atoms): 42 s on 8 vCPUs (AMD EPYC).", "r²SCAN+rVV10 single point of a molecule in our DFT code, with a search for lower electronic states (17 atoms): 45 s on 8 vCPUs (AMD EPYC).", "r²SCAN+rVV10 relaxation in our DFT code, with the learned potential PET-MAD choosing the steps, 10 runs (81 atoms): 517 to 1,656 s each on 16 vCPUs (AMD EPYC, Intel Xeon).", "search for the step's paths with the learned potential PET-MAD and D3(BJ), 3 runs (81 atoms): 2,359 to 7,389 s each on 16 vCPUs (AMD EPYC).", "r²SCAN+rVV10 search for saddles and their ends in our DFT code, with the learned potential PET-MAD choosing the steps, 3 runs (81 atoms): 5,757 to 11,369 s each on 16 vCPUs (AMD EPYC).", "rev-vdW-DF2 single point of a molecule in our DFT code, with a search for lower electronic states (17 atoms): 36 s on 8 vCPUs (AMD EPYC).", "optB88-vdW single point of a molecule in our DFT code, with a search for lower electronic states (17 atoms): 38 s on 8 vCPUs (AMD EPYC).", "RPBE single point of a molecule in our DFT code, with a search for lower electronic states (17 atoms): 17 s on 8 vCPUs (AMD EPYC).", "rev-vdW-DF2 single point in our DFT code, with a search for lower electronic states, 2 runs (64 to 81 atoms): 185 to 214 s each on 16 vCPUs (AMD EPYC).", "optB88-vdW single point in our DFT code, with a search for lower electronic states, 2 runs (64 to 81 atoms): 155 to 398 s each on 16 vCPUs (AMD EPYC, Intel Xeon).", "RPBE single point in our DFT code, with a search for lower electronic states, 2 runs (64 to 81 atoms): 143 to 209 s each on 16 vCPUs (AMD EPYC).", "rev-vdW-DF2 single points on 3 structures in our DFT code, with a search for lower electronic states, 3 runs (81 atoms): 804 to 1,377 s each on 16 vCPUs (AMD EPYC, Intel Xeon).", "optB88-vdW single points on 3 structures in our DFT code, with a search for lower electronic states, 3 runs (81 atoms): 831 to 1,050 s each on 16 vCPUs (AMD EPYC).", "RPBE single points on 3 structures in our DFT code, with a search for lower electronic states, 3 runs (81 atoms): 815 to 922 s each on 16 vCPUs (AMD EPYC).", "r²SCAN+rVV10 force constants by finite differences in our DFT code, 8 runs (81 atoms): 6,108 to 13,896 s each on 16 vCPUs (AMD EPYC, Intel Xeon).", "r²SCAN+rVV10 force constants by finite differences in our DFT code (17 atoms): 810 s on 8 vCPUs (AMD EPYC)."]}